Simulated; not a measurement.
{"formula": "Sc4Pd2AuZn", "space_group": "R-3m", "property": "surface energy and work function", "of": {"face": "(0 0 0 1)", "terminations": ["Au, with Sc at 0.97 Å beneath it as cut", "Sc, with Pd at 1.08 Å beneath it as cut"]}, "method": {"name": "r²SCAN on a slab", "program": "dft", "known_error": "In our r²SCAN tests, work functions were 0.2 eV too low on average and up to 0.7 (37 faces of 16 crystals), and five elements' mean surface energies within 21% of measurement; compounds' are untested."}, "notes": ["The surface stress is rough: in our test on one face of a metal, it went from 0.8 to 1.9 N/m with the mesh and the thickness.", "The cut breaks 20.9 Sc–Au (2.88 to 2.89 Å), 15.7 Pd–Au (3.40 Å), 15.7 Sc–Sc (3.34 Å) and 10.5 Sc–Pd (3.02 Å) bonds per nm², for the two new faces together.", "The slab's two sides differ, so its energy and stress are their means, and any pair of numbers is in the order of the terminations.", "The slab is bare and stoichiometric. A learned potential (PET-OMat) chose its cut and starting positions, from which r²SCAN relaxed it, with its middle held. A reconstruction may have been missed, and no other thickness was tried.", "The values leave out spin–orbit coupling."], "values": {"mean_surface_energy_J_per_m2": 1.37, "work_function_eV": [3.79, 2.76], "mean_tensile_surface_stress_averaged_over_directions_N_per_m": 1.7, "outer_atoms_move_out_from_slab_middle_A": [{"Au": -0.28}, {"Sc": -0.11}]}, "structure": {"cell": {"a": 4.696, "c": 23.162}, "sites": [["Sc", "6c", 0, 0, 0.1247], ["Sc", "6c", 0, 0, 0.3753], ["Pd", "6c", 0, 0, 0.2448], ["Au", "3a", 0, 0, 0], ["Zn", "3b", 0, 0, 0.5]], "relaxed_in": "r²SCAN", "starting_structure": "a calculated one from the Alexandria database", "slab": {"atoms": 16, "thickness_A": 15.4, "surface_cell": {"a": 4.7, "b": 4.7, "gamma": 120.0}}}, "ground_state": {"method": "r²SCAN", "program": "dft", "energy_above_hull_meV_per_atom": 16, "magnetic_order": "none"}, "notes_on_the_results": {"notes": ["Another cut of this face gives 1.35 J/m²."]}, "run_times": {"this_property": ["The learned potential PET-OMat, first guess at the structure, which DFT may not use (8 atoms): 10 s on 4 vCPUs (Intel Xeon).", "The learned potential PET-OMat, screening and relaxations of candidate slabs, 3 runs (at most 112 atoms): from 41 s (1 face) to 2.2 min (15 faces) on 16 vCPUs (Intel Xeon), summing to 3.6 min.", "r²SCAN relaxation in a fixed cell, 5 runs (cell with vacuum): from 18 s (16 atoms, 64 k-points, 4 steps) to 2.4 min (48 atoms, 20 k-points, 10 steps) on 16 vCPUs (AMD EPYC), summing to 4.9 min.", "r²SCAN single point, 9 runs: from 14 s (16 atoms, 144 k-points, cell with vacuum) to 4.8 min (48 atoms, 42 k-points, cell with vacuum) on 16 vCPUs, summing to 11 min.", "r²SCAN single point (8 atoms, 1,296 k-points): 38 s on 4 vCPUs (AMD EPYC).", "Together these used 5.4 vCPU-hours.", "These runs were for 5 cuts of its faces together."]}}